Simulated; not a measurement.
{"formula": "CuZrF6", "space_group": "P-1", "property": "Raman spectrum", "method": {"name": "harmonic modes at Γ, from force constants by displacements in r²SCAN", "program": "The DFT code, with our own scripts for the modes and their symmetries", "known_error": "In our tests on 11 magnets with a gap, ten of them with a U, half of 62 measured Raman lines were met within 1.2%, and nine in ten within 3.8%."}, "notes": ["Only a few kinds of bond are examined in naming a mode's motion, so it may also stretch others.", "Scattering by magnons is left out.", "The remaining notes are on the crystal's structure and ground state.", "r²SCAN can choose the wrong magnetic order, or give one to a crystal that really has none."], "caution": "The crystal's structure or ground state is in some doubt; see the notes after the results.", "structure": {"cell": {"a": 5.218, "b": 5.287, "c": 5.51, "alpha": 62.31, "beta": 89.77, "gamma": 62.03}, "sites": [["Cu", "1a", 0, 0, 0], ["Zr", "1f", 0.5, 0, 0.5], ["F", "2i", 0.1414, 0.1042, 0.2429], ["F", "2i", 0.2386, 0.1133, 0.7523], ["F", "2i", 0.3823, 0.4767, 0.2623]], "relaxed_in": "r²SCAN", "starting_structure": "a calculated one from the Materials Project"}, "values": {"lines_allowed_by_symmetry": 9, "strongest_line_cm-1": null, "strongest_line_percent_of_area": null, "strongest_line_efficiency_1e-9_per_cm_per_sr": null, "total_efficiency_1e-9_per_cm_per_sr": null, "lines": [{"frequency_cm-1": 85, "symmetry": "Ag", "kinetic_energy_and_motion": "F 100%"}, {"frequency_cm-1": 99, "symmetry": "Ag", "kinetic_energy_and_motion": "F 100%"}, {"frequency_cm-1": 177, "symmetry": "Ag", "kinetic_energy_and_motion": "F 100%"}, {"frequency_cm-1": 240, "symmetry": "Ag", "kinetic_energy_and_motion": "F 100%"}, {"frequency_cm-1": 246, "symmetry": "Ag", "kinetic_energy_and_motion": "F 100%"}, {"frequency_cm-1": 257, "symmetry": "Ag", "kinetic_energy_and_motion": "F 100%"}, {"frequency_cm-1": 373, "symmetry": "Ag", "kinetic_energy_and_motion": "F 100%; stretches Zr–F"}, {"frequency_cm-1": 485, "symmetry": "Ag", "kinetic_energy_and_motion": "F 100%; stretches Zr–F and Cu–F"}, {"frequency_cm-1": 638, "symmetry": "Ag", "kinetic_energy_and_motion": "F 100%; stretches Zr–F and Cu–F"}], "optical_modes_by_where_symmetry_allows_them": {"Raman": "9Ag", "infrared": "12Au"}}, "ground_state": {"method": "r²SCAN", "program": "dft", "energy_above_hull_meV_per_atom": 44, "magnetic_order": "antiferromagnetic"}, "notes_on_the_results": {"notes": ["The lines' areas aren't calculated. The DFT code gives a magnet's only in a GGA, and in PBEsol without a U this one has no gap, or almost none.", "A separate calculation of its harmonic spectrum, by frozen waves, found no imaginary mode at its own wavevectors.", "The remaining notes are on the crystal's structure and ground state.", "The crystal's relaxation began in space group R-3 with 8 atoms in the primitive cell, and didn't keep that symmetry.", "Without a U, the gap in r²SCAN of a compound with moments on an open d shell can be several times too narrow."]}, "run_times": {"this_property": ["r²SCAN finite-difference Γ-point phonons with their ground state (16 atoms, 108 k-points, spin-polarised): 29 min on 16 vCPUs (AMD EPYC).", "PBEsol single point (16 atoms, 60 k-points, spin-polarised): 16 s on 4 vCPUs (AMD EPYC).", "Together these used 7.8 vCPU-hours."]}}